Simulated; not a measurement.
{"molecule": "CoF2(NH2)", "what": "How amidodifluorocobalt ionises, takes up an electron and breaks into ions, in the gas", "formula": "H2CoF2N", "ligands": {"NH2": "amido"}, "about": "Each species is calculated as one molecule in vacuum, in its lowest form found. Molecules are chosen to fill series, and some have never been made.", "series": ["The ions of MF2(NH2), in the gas", "The ions of CoF2X, in the gas", "The ions of CoFₙ(NH2), in the gas", "Ions by the loss of F from MF2(NH2), in the gas", "Ions by the loss of F from CoF2X, in the gas", "Ions by the loss of NH2 from MF2(NH2), in the gas", "Ions by the loss of X from CoF2X, in the gas", "Ions by the loss of NH2 from CoFₙ(NH2), in the gas"], "method": {"program": "PySCF 2.15.1, with density fitting. Our own code converges most of its orbitals, by direct minimisation, moves the atoms, and does some of its sums in a faster order.", "structures": "Relaxed in ωB97X-D3(BJ) and def2-TZVP (def2-SVP on C and H past 12 atoms), with core potentials beyond Kr, and with diffuse s and p functions for an anion. Differences of its forces gave the harmonic vibrations. Hirshfeld's charges and spins rest on spherical, spin-restricted Hartree–Fock atoms in their ground configurations, with fractional fillings.", "search": "A neutral's shapes, conformers and spins were searched with the learned potential OrbMol-v2, and then with DFT. Each ion was relaxed in its likely spins, first in def2-SVP, from the neutral's structure, from forms that the potential proposed and, with up to 8 atoms, from stretched and bent ones. It's the lowest form that any start reached, even if its bonds changed. Other isomers weren't searched for, and may lie lower.", "energies": "Differences of single points on those structures, with all electrons and scalar relativity (X2C), in x2c-TZVPPall with diffuse s, p and d functions (on H, x2c-TZVPall with a diffuse s). Each electronic state is the lowest found in ωB97X-D3(BJ), and the other methods start from it. Open shells are unrestricted, and so is a singlet where that was found to lower it. The main method is ωB97M-V, whose VV10 term is added after convergence, and B2GP-PLYP is a double hybrid. Each species has the spin that is lowest in ωB97M-V, unless all three other functionals put another lower. PBE0, and r²SCAN more so, tend to spread a hole or an extra electron too widely, which makes such ions too stable. An anion counts only if it holds its electron, in ωB97M-V and at its own structure, since the energy of one that doesn't depends on the basis.", "CCSD(T)": "On BHandHLYP's determinant of the same state, in x2c-QZVPPall with diffuse s to f functions (on H, x2c-TZVPPall with diffuse s and p). The empty orbitals are cut to the natural ones with fillings over about 10⁻⁴, and MP2 adds the rest. The valence is correlated, with the outer core of groups 1 to 12 and the filled d shell of groups 13 and 14. It isn't extrapolated to a complete basis.", "shared_terms": "Every method's value includes the same spin–orbit shift, from two-component X2C with Boettger's screening, in a split-valence basis, with 30% exact and 70% non-collinear Slater exchange, whose spin part is scaled where a transition metal's spin would otherwise change. In tests that scaling itself lowered a state by up to 0.14 eV (2% of an ionisation energy), and which states had it isn't recorded. The shift can also miss much of a degenerate level's lowering, which matters most in small radicals of heavy metals. Adiabatic values and thresholds are for 0 K, with the same unscaled zero-point energies. Vertical ones have none. An affinity is positive where the anion lies below the neutral.", "neutrals_whose_search_was_refined_in_PBE0-D3(BJ)_in_dft": ["CoF(NH2)", "CoF2", "NH2"]}, "checks_against_measurements": ["On 24 measured vertical ionisation energies of transition metals' compounds (d⁰ and d¹⁰ halides and oxides, metallocenes and two carbonyls), ωB97M-V is off by a mean of 0.22 eV (2.3%), which passes the limit of 5% that was set beforehand, as do its trends. It had no case like this one, so this counts as unchecked.", "On 23 measured adiabatic ionisation energies of transition metals' compounds (small oxides, carbonyls, Cp compounds and three monofluorides), ωB97M-V is off by a mean of 0.22 eV (2.9%), which passes the limit of 5% that was set beforehand, as do its trends. It had no case like this one, so this counts as unchecked.", "On 36 measured adiabatic electron affinities of transition metals' compounds (mostly oxides and carbonyls, with only two halides), ωB97M-V is off by a mean of 0.20 eV (9.8%), which passes the limit of 12% that was set beforehand, as do its trends. It had no case like this one, so this counts as unchecked.", "On 14 measured vertical detachment energies (two thirds of them of metal halides' closed-shell anions), ωB97M-V is off by a mean of 0.13 eV (2.7%), but that is too few to judge. It gave no value for 1 more. Its mean signed error is -2.0%, and its largest is 0.22 eV. Its differences between related molecules are 17% off, and 5 of the 5 that are clearly not zero have the right sign. The other methods' mean errors are PBE0-D3(BJ) 11.1% on 14, r²SCAN-D4 15.0% on 14, B2GP-PLYP-D3(BJ) 5.4% on 14, CCSD(T) 1.2% on 14.", "On 16 measured thresholds of dissociative ionisation (of halomethanes, three hydrides and three carbonyls), ωB97M-V is off by a mean of 0.25 eV (2.1%), which passes the limit of 3% that was set beforehand, as do its trends. It had no case like this one, so this counts as unchecked.", "Vertical affinities and the other thresholds have no check of their own."], "check_of_the_search": "120 of these molecules, of up to 25 atoms, were drawn at random and calculated again from other starts, with twice the search. Of 63 main-group ones, 59 kept their ionisation energies and adiabatic affinity within 0.05 eV (about 0.5% of an ionisation energy), and in 1 a value changed by over 0.2 eV or only one search found the ion. Of 57 with a transition metal, 54 kept their ionisation energies and adiabatic affinity within 0.05 eV (about 0.5% of an ionisation energy), and in none a value changed by over 0.2 eV or only one search found the ion.", "check_in_a_second_code": "Psi4 1.11 repeated ωB97M-V's single points for 56 small molecules drawn at random, from its own first guess and with no search for the electronic state. Of 99 adiabatic ionisation energies and affinities, 88 agree within 0.02 eV (about 0.2% of an ionisation energy, or 1% of an affinity), and 9 differ by over 0.1 eV. In 8 of those Psi4's total energies are the higher, as they would be if it stopped in a higher state. The median difference is 0.3 meV. ", "doubts": ["Some of these results are doubtful; see the notes after them."], "ionisation": {"vertical_ionisation_energy": {"eV": {"ωB97M-V": 10.49, "PBE0-D3(BJ)": 10.36, "r²SCAN-D4": 10.13, "B2GP-PLYP-D3(BJ)": 10.53, "CCSD(T)": 10.55}, "agreement": "They agree on its sign, and span 0.42 eV (4% of ωB97M-V's).", "of_which_eV": {"spin–orbit": 0.0}}, "adiabatic_ionisation_energy": {"eV": {"ωB97M-V": 10.11, "PBE0-D3(BJ)": 10.01, "r²SCAN-D4": 9.93, "B2GP-PLYP-D3(BJ)": 10.09, "CCSD(T)": 10.18}, "agreement": "They agree on its sign, and span 0.25 eV (2% of ωB97M-V's).", "of_which_eV": {"zero-point": -0.01, "spin–orbit": 0.0}}, "the_ion's_relaxation_from_the_neutral's_structure_in_ωB97M-V_eV": -0.38, "the_orbital_that_is_emptied_in_ωB97M-V": {"percent_on": {"Co 3d": 87, "Co 4s": 8, "F 2p": 4}, "rms_radius_Å": 0.8, "without_that_electron_it_is_a": "sextet"}}, "attachment": {"vertical_electron_affinity": {"eV": {"ωB97M-V": 2.5, "PBE0-D3(BJ)": 2.27, "r²SCAN-D4": 1.88, "B2GP-PLYP-D3(BJ)": 2.59, "CCSD(T)": 2.5}, "agreement": "They agree on its sign, and span 0.71 eV (28% of ωB97M-V's).", "of_which_eV": {"spin–orbit": 0.01}}, "adiabatic_electron_affinity": {"eV": {"ωB97M-V": 2.94, "PBE0-D3(BJ)": 2.66, "r²SCAN-D4": 2.25, "B2GP-PLYP-D3(BJ)": 3.0, "CCSD(T)": 2.81}, "agreement": "They agree on its sign, and span 0.75 eV (26% of ωB97M-V's).", "of_which_eV": {"zero-point": 0.07, "spin–orbit": 0.01}}, "anion's_vertical_detachment_energy": {"eV": {"ωB97M-V": 3.41, "PBE0-D3(BJ)": 3.17, "r²SCAN-D4": 2.77, "B2GP-PLYP-D3(BJ)": 3.62, "CCSD(T)": 3.49}, "agreement": "They agree on its sign, and span 0.85 eV (25% of ωB97M-V's).", "of_which_eV": {"spin–orbit": 0.0}}, "the_ion's_relaxation_from_the_neutral's_structure_in_ωB97M-V_eV": -0.38, "the_extra_electron's_orbital_in_the_relaxed_anion_in_ωB97M-V": {"percent_on": {"Co 3d": 87, "N 2p": 6, "F 2p": 5}, "rms_radius_Å": 1.0, "without_that_electron_it_is_a": "quintet"}}, "breaking": {"a_threshold_is": "The least energy that an electron has to bring, for two parts at rest in their lowest forms. An ion can appear later than that, since no barrier or rate of breaking is calculated, and attachment happens only at the molecule's resonances, which aren't calculated either. A negative threshold means that the step gives out energy. To break a bond into neutrals or an ion pair, an electron usually has to excite the molecule first, which can take several eV more than the energy given. Only the breaks that are listed were calculated, and another, such as one within a ligand or the loss of H2 or HX, may need less.", "breaks": [{"parts": [{"species": "CoF(NH2)", "name": "amidofluorocobalt", "spins": {"CoF(NH2)": "quartet", "CoF(NH2)⁺": "quintet", "CoF(NH2)⁻": "triplet"}, "in_ωB97M-V_eV": {"adiabatic ionisation energy": 9.27, "adiabatic electron affinity": 1.47}}, {"species": "F", "name": "fluorine atom", "spins": {"F": "doublet", "F⁺": "triplet", "F⁻": "singlet"}, "in_ωB97M-V_eV": {"adiabatic ionisation energy": 17.43, "adiabatic electron affinity": 3.34}}], "thresholds": [{"bond dissociation energy at 0 K": "CoF2(NH2) → CoF(NH2) + F", "eV": {"ωB97M-V": 3.32, "PBE0-D3(BJ)": 3.42, "r²SCAN-D4": 3.88, "B2GP-PLYP-D3(BJ)": 3.23, "CCSD(T)": 3.55}, "agreement": "They agree on its sign, and span 0.65 eV (20% of ωB97M-V's).", "of_which_eV": {"zero-point": -0.07, "spin–orbit": -0.01}}, {"dissociative ionisation": "e⁻ + CoF2(NH2) → CoF(NH2)⁺ + F + 2 e⁻", "eV": {"ωB97M-V": 12.59, "PBE0-D3(BJ)": 12.55, "r²SCAN-D4": 12.94, "B2GP-PLYP-D3(BJ)": 12.53, "CCSD(T)": 12.87}, "agreement": "They agree on its sign, and span 0.41 eV (3% of ωB97M-V's).", "of_which_eV": {"zero-point": -0.07, "spin–orbit": -0.01}, "dissociation_energy_of_CoF2(NH2)⁺_into_these_in_ωB97M-V_eV": 2.48}, {"dissociative ionisation": "e⁻ + CoF2(NH2) → CoF(NH2) + F⁺ + 2 e⁻", "eV": {"ωB97M-V": 20.75, "PBE0-D3(BJ)": 20.85, "r²SCAN-D4": 21.4, "B2GP-PLYP-D3(BJ)": 20.6, "CCSD(T)": 20.87}, "agreement": "They agree on its sign, and span 0.80 eV (4% of ωB97M-V's).", "of_which_eV": {"zero-point": -0.07, "spin–orbit": -0.01}, "dissociation_energy_of_CoF2(NH2)⁺_into_these_in_ωB97M-V_eV": 10.64}, {"dissociative attachment": "e⁻ + CoF2(NH2) → CoF(NH2)⁻ + F", "eV": {"ωB97M-V": 1.85, "PBE0-D3(BJ)": 2.08, "r²SCAN-D4": 2.45, "B2GP-PLYP-D3(BJ)": 2.04, "CCSD(T)": 2.1}, "agreement": "They agree on its sign, and span 0.60 eV (32% of ωB97M-V's).", "of_which_eV": {"zero-point": -0.1, "spin–orbit": -0.01}, "dissociation_energy_of_CoF2(NH2)⁻_into_these_in_ωB97M-V_eV": 4.79}, {"dissociative attachment": "e⁻ + CoF2(NH2) → CoF(NH2) + F⁻", "eV": {"ωB97M-V": -0.02, "PBE0-D3(BJ)": 0.2, "r²SCAN-D4": 0.59, "B2GP-PLYP-D3(BJ)": -0.12, "CCSD(T)": 0.2}, "agreement": "They disagree on its sign, and span 0.71 eV.", "of_which_eV": {"zero-point": -0.07, "spin–orbit": -0.01}, "dissociation_energy_of_CoF2(NH2)⁻_into_these_in_ωB97M-V_eV": 2.92}, {"ion pair": "e⁻ + CoF2(NH2) → CoF(NH2)⁺ + F⁻ + e⁻", "eV": {"ωB97M-V": 9.25, "PBE0-D3(BJ)": 9.33, "r²SCAN-D4": 9.65, "B2GP-PLYP-D3(BJ)": 9.18, "CCSD(T)": 9.52}, "agreement": "They agree on its sign, and span 0.47 eV (5% of ωB97M-V's).", "of_which_eV": {"zero-point": -0.07, "spin–orbit": -0.01}}]}, {"parts": [{"species": "CoF2", "name": "cobalt difluoride", "spins": {"CoF2": "quartet", "CoF2⁺": "quintet", "CoF2⁻": "triplet"}, "in_ωB97M-V_eV": {"adiabatic ionisation energy": 11.25, "adiabatic electron affinity": 1.95}}, {"species": "NH2", "name": "amino radical", "spins": {"NH2": "doublet", "NH2⁺": "triplet", "NH2⁻": "singlet"}, "in_ωB97M-V_eV": {"adiabatic ionisation energy": 11.11, "adiabatic electron affinity": 0.67}}], "thresholds": [{"bond dissociation energy at 0 K": "CoF2(NH2) → CoF2 + NH2", "eV": {"ωB97M-V": 1.51, "PBE0-D3(BJ)": 1.66, "r²SCAN-D4": 2.15, "B2GP-PLYP-D3(BJ)": 1.4, "CCSD(T)": 1.72}, "agreement": "They agree on its sign, and span 0.75 eV (50% of ωB97M-V's).", "of_which_eV": {"zero-point": -0.16, "spin–orbit": -0.01}}, {"dissociative ionisation": "e⁻ + CoF2(NH2) → CoF2⁺ + NH2 + 2 e⁻", "eV": {"ωB97M-V": 12.76, "PBE0-D3(BJ)": 12.68, "r²SCAN-D4": 12.67, "B2GP-PLYP-D3(BJ)": 12.73, "CCSD(T)": 12.88}, "agreement": "They agree on its sign, and span 0.21 eV (2% of ωB97M-V's).", "of_which_eV": {"zero-point": -0.15, "spin–orbit": -0.01}, "dissociation_energy_of_CoF2(NH2)⁺_into_these_in_ωB97M-V_eV": 2.65}, {"dissociative ionisation": "e⁻ + CoF2(NH2) → CoF2 + NH2⁺ + 2 e⁻", "eV": {"ωB97M-V": 12.62, "PBE0-D3(BJ)": 12.75, "r²SCAN-D4": 13.23, "B2GP-PLYP-D3(BJ)": 12.48, "CCSD(T)": 12.84}, "agreement": "They agree on its sign, and span 0.75 eV (6% of ωB97M-V's).", "of_which_eV": {"zero-point": -0.22, "spin–orbit": -0.01}, "dissociation_energy_of_CoF2(NH2)⁺_into_these_in_ωB97M-V_eV": 2.51}, {"dissociative attachment": "e⁻ + CoF2(NH2) → CoF2⁻ + NH2", "eV": {"ωB97M-V": -0.44, "PBE0-D3(BJ)": -0.18, "r²SCAN-D4": 0.05, "B2GP-PLYP-D3(BJ)": -0.28, "CCSD(T)": -0.17}, "agreement": "They leave its sign open, as one is within 0.05 eV of zero, and span 0.49 eV (111% of ωB97M-V's).", "of_which_eV": {"zero-point": -0.17, "spin–orbit": 0.0}, "dissociation_energy_of_CoF2(NH2)⁻_into_these_in_ωB97M-V_eV": 2.51}, {"dissociative attachment": "e⁻ + CoF2(NH2) → CoF2 + NH2⁻", "eV": {"ωB97M-V": 0.84, "PBE0-D3(BJ)": 1.12, "r²SCAN-D4": 1.62, "B2GP-PLYP-D3(BJ)": 0.75, "CCSD(T)": 1.0}, "agreement": "They agree on its sign, and span 0.87 eV (104% of ωB97M-V's).", "of_which_eV": {"zero-point": -0.17, "spin–orbit": -0.01}, "dissociation_energy_of_CoF2(NH2)⁻_into_these_in_ωB97M-V_eV": 3.78}, {"ion pair": "e⁻ + CoF2(NH2) → CoF2⁻ + NH2⁺ + e⁻", "eV": {"ωB97M-V": 10.67, "PBE0-D3(BJ)": 10.92, "r²SCAN-D4": 11.13, "B2GP-PLYP-D3(BJ)": 10.8, "CCSD(T)": 10.95}, "agreement": "They agree on its sign, and span 0.46 eV (4% of ωB97M-V's).", "of_which_eV": {"zero-point": -0.23, "spin–orbit": 0.0}}]}], "notes": ["In ωB97M-V the lowest dissociative ionisation here is e⁻ + CoF2(NH2) → CoF(NH2)⁺ + F + 2 e⁻, at 12.59 eV. Another is lower in r²SCAN-D4, B2GP-PLYP-D3(BJ) and CCSD(T).", "In ωB97M-V the lowest dissociative attachment here is e⁻ + CoF2(NH2) → CoF2⁻ + NH2, at -0.44 eV. It's the lowest in the other methods too."]}, "structures": [{"species": "CoF2(NH2)", "spin": "quintet", "⟨S²⟩_in_ωB97M-V": 6.02, "spins_relaxed": ["singlet", "triplet", "quintet"], "electronic_energies_of_other_low_spins_over_this_one_eV": {"triplet": {"ωB97M-V": 0.36, "PBE0-D3(BJ)": 0.51, "r²SCAN-D4": 0.39, "B2GP-PLYP-D3(BJ)": 1.09}}, "starts_relaxed": {"by the learned potential": 58, "by DFT": 16}, "in_ωB97X-D3(BJ)": {"parts": [{"part": "Co", "count": 1, "Hirshfeld_charge_e": 0.55, "Hirshfeld_spin": 2.96}, {"part": "F", "count": 2, "distances_Å": {"Co–F": 1.744}, "Hirshfeld_charge_e": -0.29, "Hirshfeld_spin": 0.24}, {"part": "NH2", "count": 1, "distances_Å": {"Co–N": 1.814}, "Hirshfeld_charge_e": 0.04, "Hirshfeld_spin": 0.57}], "angles_degrees": {"F–Co–F": [128], "F–Co–N": [116]}, "zero_point_energy_eV": 0.782, "harmonic_wavenumbers_cm⁻¹": "124 143 167 298 533 590 608 685 707 1542 3555 3657", "atoms_Å": "Co 0.000 0.000 0.000; F 0.162 -1.600 -0.675; F 1.103 1.344 -0.132; N -1.506 0.305 0.963; H -1.728 1.181 1.421; H -2.239 -0.377 1.116"}}, {"species": "CoF2(NH2)⁺", "spin": "sextet", "⟨S²⟩_in_ωB97M-V": 8.77, "spins_relaxed": ["doublet", "quartet", "sextet"], "electronic_energies_of_other_low_spins_over_this_one_eV": {"quartet": {"ωB97M-V": 0.11, "PBE0-D3(BJ)": 0.11, "r²SCAN-D4": 0.16, "B2GP-PLYP-D3(BJ)": 0.12, "note": "This is a mixture of spins (⟨S²⟩ is 4.70 in ωB97M-V), so the pure quartet's gap may differ much."}}, "starts_relaxed": {"by the learned potential": 66, "by DFT": 22}, "in_ωB97X-D3(BJ)": {"parts": [{"part": "Co", "count": 1, "Hirshfeld_charge_e": 0.89, "Hirshfeld_spin": 3.22}, {"part": "F", "count": 2, "distances_Å": {"Co–F": 1.684}, "Hirshfeld_charge_e": -0.15, "Hirshfeld_spin": 0.36}, {"part": "NH2", "count": 1, "distances_Å": {"Co–N": 2.0}, "Hirshfeld_charge_e": 0.42, "Hirshfeld_spin": 1.06}], "angles_degrees": {"F–Co–F": [148], "F–Co–N": [106]}, "zero_point_energy_eV": 0.775, "harmonic_wavenumbers_cm⁻¹": "92 122 153 212 451 629 725 761 859 1523 3440 3538", "atoms_Å": "Co 0.000 0.000 0.000; F 0.124 -1.538 -0.676; F 0.684 1.526 0.204; N -1.720 0.025 1.020; H -2.064 0.831 1.550; H -2.367 -0.767 1.081"}}, {"species": "CoF2(NH2)⁻", "spin": "quartet", "⟨S²⟩_in_ωB97M-V": 3.76, "spins_relaxed": ["doublet", "quartet"], "starts_relaxed": {"by the learned potential": 48, "by DFT": 10}, "in_ωB97X-D3(BJ)": {"parts": [{"part": "Co", "count": 1, "Hirshfeld_charge_e": 0.27, "Hirshfeld_spin": 2.68}, {"part": "F", "count": 2, "distances_Å": {"Co–F": 1.87}, "Hirshfeld_charge_e": -0.45, "Hirshfeld_spin": 0.09}, {"part": "NH2", "count": 1, "distances_Å": {"Co–N": 1.892}, "Hirshfeld_charge_e": -0.36, "Hirshfeld_spin": 0.13}], "angles_degrees": {"F–Co–F": [119], "F–Co–N": [120]}, "zero_point_energy_eV": 0.715, "harmonic_wavenumbers_cm⁻¹": "151i 115 123 158 227 473 506 568 583 1562 3566 3651", "atoms_Å": "Co 0.000 0.000 0.000; F -0.341 -1.508 -1.052; F 1.470 1.082 -0.408; N -1.126 0.424 1.460; H -1.545 1.326 1.636; H -1.369 -0.200 2.216"}}], "notes_on_the_results": {"doubts": ["The quartet of CoF2(NH2)⁺ lies too close to its sextet to be sure of its spin.", "CoF2(NH2)⁻ keeps 1 imaginary mode, of up to 151i cm⁻¹, which pushing the atoms that way didn't remove.", "In r²SCAN-D4, CoF(NH2) slid away from the electronic state that it started in.", "The methods disagree on the spin of CoF(NH2)⁺: the triplet is lower in B2GP-PLYP-D3(BJ), by up to 0.04 eV. The relaxed CoF(NH2)⁺ is taken as the quintet in every method.", "In the reference determinant of CCSD(T), CoF(NH2)⁻ is a mixture of spins (⟨S²⟩ is 2.32, against 2.00 for a pure triplet), which makes CCSD(T) and B2GP-PLYP-D3(BJ) less sure.", "In the reference determinant of CCSD(T), CoF2⁻ is a mixture of spins (⟨S²⟩ is 2.35, against 2.00 for a pure triplet), which makes CCSD(T) and B2GP-PLYP-D3(BJ) less sure.", "The lowest state of CoF2(NH2) at the anion's structure differs from the anion's by more than one electron's orbital, so a spectrum's first strong band may be another's."]}, "run_times": ["search over shapes, conformers and spins, with the learned potential OrbMol-v2 (6 atoms): 26 s on 4 vCPUs (AMD EPYC).", "ωB97X-D3(BJ) relaxations of a neutral species, with its vibrations, and its single points in four functionals and with spin–orbit coupling, and its ions at that structure, its Hartree–Fock orbitals and its dipole in small fields, in PySCF, 5 runs (1 to 6 atoms): 14 to 871 s each on 4 vCPUs (AMD EPYC).", "CCSD(T) in a quadruple-zeta basis, in PySCF, 6 runs (6 atoms): 265 to 1,399 s each on 16 vCPUs (AMD EPYC).", "search over the ions' shapes, conformers and spins, with the learned potential OrbMol-v2, 4 runs (3 to 6 atoms): 16 to 56 s each on 4 vCPUs (AMD EPYC).", "ωB97X-D3(BJ) relaxations of a cation, with its vibrations, and its single points in four functionals and with spin–orbit coupling, in PySCF, 5 runs (1 to 6 atoms): 10 to 2,001 s each on 4 vCPUs (AMD EPYC).", "ωB97X-D3(BJ) relaxations of an anion, with its vibrations, and its single points in four functionals and with spin–orbit coupling, in PySCF, 5 runs (1 to 6 atoms): 13 to 1,536 s each on 4 vCPUs (AMD EPYC).", "CCSD(T) in a quadruple-zeta basis, in PySCF, 12 runs (3 to 5 atoms): 156 to 456 s each on 8 vCPUs (AMD EPYC, Intel Xeon).", "CCSD(T) in a quadruple-zeta basis, in PySCF, 6 runs (1 to 3 atoms): 7 to 10 s each on 4 vCPUs (AMD EPYC)."]}